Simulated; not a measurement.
{"formula": "La2MgNi3Ga4", "space_group": "P-4m2", "property": "plasma frequency and Fermi velocity", "method": {"name": "r²SCAN", "program": "The DFT code and BoltzTraP2 26.3.1", "known_error": "In our tests on 28 metals, its plasma frequencies missed the measured ones by 13% in the median and were mostly too high, most of all in the magnets Fe and FeSn, at 1.7 and 2.6 times the measured."}, "notes": ["BoltzTraP2 interpolated the bands from 276 irreducible k-points. The sums over the Fermi surface are at 300 K, without spin–orbit coupling. The plasma frequency is Drude's, unscreened. All electrons are taken to have one mean free path λ, which isn't calculated. Correlations that make electrons heavier are left out."], "structure": {"cell": {"a": 4.193, "c": 10.567}, "sites": [["La", "2g", 0, 0.5, 0.267], ["Mg", "1a", 0, 0, 0], ["Ni", "1b", 0.5, 0.5, 0], ["Ni", "2g", 0, 0.5, 0.6219], ["Ga", "1c", 0.5, 0.5, 0.5], ["Ga", "1d", 0, 0, 0.5], ["Ga", "2g", 0, 0.5, 0.8503]], "relaxed_in": "r²SCAN", "starting_structure": "a calculated one from the Alexandria database"}, "values": {"plasma_frequency_eV": 3.86, "rms_fermi_velocity_1e5_m_per_s": 3.99, "resistivity_times_mean_free_path_1e-16_ohm_m2": 13.8, "lowest_plasma_frequency_eV": 2.22, "highest_plasma_frequency_eV": 4.46, "resistivity_times_mean_free_path_along_best_axis_1e-16_ohm_m2": 10.4, "resistivity_times_mean_free_path_along_worst_axis_1e-16_ohm_m2": 39.9}, "ground_state": {"method": "r²SCAN", "program": "dft", "energy_above_hull_meV_per_atom": 74, "magnetic_order": "none"}, "notes_on_the_results": {"notes": ["The plasma frequency is 4.46 eV in the ab plane and 2.22 along c, with a root mean square of 3.86. On their own k-mesh, these sums have 0.67 states per eV and atom at the Fermi level.", "The resistivity times λ is 10.4 × 10⁻¹⁶ Ω m² in the ab plane and 39.9 along c, with a harmonic mean of 13.8."]}, "run_times": {"this_property": ["r²SCAN single point with band energies (10 atoms, 256 k-points, bands at 50 k-points): 21 s on 4 vCPUs (AMD EPYC).", "r²SCAN single point with band energies, 4 runs (10 atoms, 256 k-points): from 11 s (bands at 126 k-points) to 29 s (bands at 320 k-points) on 16 vCPUs (AMD EPYC), summing to 82 s.", "BoltzTraP2, band interpolation and Boltzmann transport, 3 runs (10 atoms, 9 bands): from 3 s (50 irreducible k-points) to 5 s (276 irreducible k-points) on 4 vCPUs (AMD EPYC), summing to 12 s.", "Together these used 24 vCPU-minutes."]}}